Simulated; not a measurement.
{"what": "Modifying a surface, as before an etch: H replaced by F, on Ge(100)-(2×1), with one H on each dimer atom", "coverage": "6 exchanges in the cell, which is 4.7 per nm², or 3/4 for each (1×1) cell of the unreconstructed face", "series": "The coverage changes, through 1, 2, 4, 6 and 8 in the cell.", "method": "Plane-wave PAW DFT in our DFT code, with a smooth cutoff centred on 570 eV, a Γ-centred 3×3 mesh, a dipole correction, and Gaussian smearing of 0.02 eV, extrapolated to zero. Slabs and gases were relaxed in r²SCAN+rVV10. RPBE, rev-vdW-DF2 and HSE06 are single points on the r²SCAN+rVV10 structures and lattice, and of those only rev-vdW-DF2 has dispersion. The cell keeps the untreated lattice, so a modified layer can be strained. Energies have no zero-point, thermal or spin–orbit terms, and none is a barrier. Each slab's energy had a search for lower electronic states, spin-polarised ones included (a lighter one in HSE06). Each gas is the lowest of a few shapes, in each functional's own lowest spin, which needn't be the measured ground state.", "starting_surface": "Ge₅₆H₂₄, over 128.0 Å². The slab was cut from the bulk crystal, with 7 atomic layers and an H-capped back. The lowest 2 layers and their H are held.", "search": "Basin hopping with short anneals, on the learned potentials PET-MAD-XS and PET-MAD-S (1.6), which have no spin, tried 7,711 structures, with the added atoms on the surface, in its bonds and beneath it. The lowest structures on like materials and with other added elements were also tried here, first on a learned potential. The surface's own atoms could move, but none was added or lost beyond the exchange, which fixes only the net composition. A structure didn't count if a molecule had come off (but for a hydride that hydrogen bonds hold), if two like added atoms had bonded, if one lay among the held atoms, or if it stood over 6 Å above the starting top. DFT calculated 16 of them and relaxed 5, with PET-MAD-S choosing the optimiser's steps. The lowest in this cell needn't be the real surface's form, nor one that it can reach.", "known_errors": "This kind's check against measurements passed for structures, and missed for energies and levels. In r²SCAN+rVV10, 25 bond lengths of adatoms on metals, Si and Ge were off by a mean 1.3% (0.03 Å), and the commonest site was right in all 30 layers, though for I on Ni(100) the lowest structure was a rebuilt one, and not the measured overlayer. It overbound H, O, Cl and I on metals by a mean 12% of the bond to the free atom (0.41 eV in 14 cases, against a mark of 8%), and by 28% in the four with a halogen. On those 14, rev-vdW-DF2 erred by 12% and RPBE by 5%. They take the lowest calculated coverage, which can be below the measured one. In r²SCAN+rVV10, eight changes of a work function, ionisation energy or electron affinity were off by a mean 38% (0.51 eV, against a mark of 25%), and 11 of 12 measured signs were right. The largest error was 87% (2.6 eV), for O on diamond, where the search found a rebuilt layer that the real surface needn't have. No binding energy was checked on a semiconductor. Against nine measured enthalpies of reactions among main-group gases, the bare electronic energies were off by a mean 2% (0.16 eV) in r²SCAN+rVV10, 8% in RPBE, 5% in rev-vdW-DF2 and 2% in HSE06. Against four of tungsten's fluorides, which also lack spin–orbit coupling, r²SCAN+rVV10 overbound by a mean 7% (0.9 eV). Removal energies haven't been checked against measurements, and aren't etch rates. They can jump by several eV between coverages, with how well the hole heals. Of about 1,600 whose remaining atoms another calculation also reached, a fifth were over 10% lower with the rest in its lowest known form. RPBE's removal energies can be far below the others'. In one test each on Si, TiN and HfO₂, relaxing the slabs in RPBE at its own volume raised them by 1, 5 and 19% (up to 0.65 eV), which closed under a fifth of that difference. A second search, twice as hard and from another seed, ended over 0.05 eV a cell above or below the first in 3 of 78 plain overlayers, and in 33 of 76 rebuilt layers. Those 33 differed by a median 3% of the mean reaction energy (0.04 eV), and four by over 10%. On the same structures and one k-point, VASP differed from our DFT code by a mean 0.7% in both 173 reaction energies (0.01 eV) and 100 removal energies (0.03 eV).", "lowest_structure_in_r²SCAN+rVV10": "The added atoms lie on the surface, and break none of its back bonds.", "reaction_energies_eV (negative is downhill)": [{"reaction": "H(surface) + HF(g) → F(surface) + H₂(g)", "mean_from_the_starting_surface": {"r²SCAN+rVV10": -0.31, "RPBE": -0.23, "rev-vdW-DF2": -0.32, "HSE06": -0.12}, "methods_on_its_sign": "they agree", "mean_from_4_to_6_in_the_cell": {"r²SCAN+rVV10": -0.22, "RPBE": -0.14, "rev-vdW-DF2": -0.22, "HSE06": -0.02}}, {"reaction": "H(surface) + 1/2 F₂(g) → F(surface) + 1/2 H₂(g)", "mean_from_the_starting_surface": {"r²SCAN+rVV10": -3.13, "RPBE": -2.93, "rev-vdW-DF2": -3.03, "HSE06": -3.03}, "methods_on_its_sign": "they agree"}], "taking_off_an_atom": {"about": "The energy to take one atom of the surface into the gas, alone or with ligands from within 5 Å. PET-MAD-S ranked up to 12 unlike atoms that have enough within that reach, mostly with only their own and the nearest others, and DFT relaxed what the easiest of those left behind. That had no further search, so each value is an upper bound on its reaction's energy in this cell. A lone atom was taken from a modified site. Bonds and moves are net changes, since a like atom can drop into the hole. Only these products were tried.", "from_this_surface": [{"leaves_as": "GeF(g)", "its_unpaired_electrons_in_r²SCAN+rVV10": 1, "energy_eV": {"r²SCAN+rVV10": 4.45, "RPBE": 3.18, "rev-vdW-DF2": 3.61, "HSE06": 4.33}, "methods_on_the_sign": "they agree", "bonds_cut": {"Ge–Ge": 3}, "its_ligands": "It had 1 of its 1 ligand already.", "atoms_tried": 5, "largest_move_of_the_rest_Å": 2.3}, {"leaves_as": "GeF₂(g)", "its_unpaired_electrons_in_r²SCAN+rVV10": 0, "energy_eV": {"r²SCAN+rVV10": 3.12, "RPBE": 1.53, "rev-vdW-DF2": 2.04, "HSE06": 2.82}, "methods_on_the_sign": "they agree", "bonds_cut": {"Ge–Ge": 3, "Ge–F": 1}, "its_ligands": "It had 1 of its 2 ligands, and took 1 from other atoms.", "atoms_tried": 4, "largest_move_of_the_rest_Å": 0.44}, {"leaves_as": "GeF₄(g)", "its_unpaired_electrons_in_r²SCAN+rVV10": 0, "energy_eV": {"r²SCAN+rVV10": 3.87, "RPBE": 2.49, "rev-vdW-DF2": 3.04, "HSE06": 3.49}, "methods_on_the_sign": "they agree", "bonds_cut": {"Ge–Ge": 3, "Ge–F": 3}, "its_ligands": "It had 1 of its 4 ligands, and took 3 from other atoms.", "atoms_tried": 1, "largest_move_of_the_rest_Å": 0.54}], "from_the_starting_surface": [{"leaves_as": "GeH(g)", "its_unpaired_electrons_in_r²SCAN+rVV10": 1, "energy_eV": {"r²SCAN+rVV10": 5.78, "RPBE": 4.53, "rev-vdW-DF2": 5.07, "HSE06": 5.62}, "methods_on_the_sign": "they agree", "bonds_cut": {"Ge–Ge": 3}, "its_ligands": "It had 1 of its 1 ligand already.", "atoms_tried": 3, "largest_move_of_the_rest_Å": 1.47, "with_the_rest_in_its_lowest_known_form": {"about": "Another calculation reached a lower structure of the remaining atoms, by taking GeI off the surface with H replaced by I (1 in the cell). Getting there from this one may take several hops, which weren't calculated.", "energy_eV": {"r²SCAN+rVV10": 5.58, "RPBE": 4.3, "rev-vdW-DF2": 4.84, "HSE06": 5.41}}}]}, "the_modified_layer": {"about": "All in r²SCAN+rVV10, as means over each group. For the surface's own atoms, two numbers are the values before and after the modification. Bonds are judged by distance. A back bond joins two of the starting surface's atoms, other than H and terminal groups, and counts as broken once it's 25% longer or another atom has gone into it. ICOHP (more negative for a stronger covalent bond, and not a bond energy) and the bond order ICOBI come from our DFT code's own, still provisional projection, and compare only between bonds of the same elements. Bader's charges are left out where their basins are in doubt. Löwdin's depend on the projection, and show only trends.", "added_atoms": [{"atoms": "6 F, bonded to 1 Ge", "height_over_those_Å": 1.63, "Bader_charge_e": -0.7, "Löwdin_charge_e": -0.46, "F–Ge": {"length_Å": 1.741, "ICOHP_eV": -6.99, "ICOBI": 0.69}}], "lowest_and_highest_added_atom_over_the_starting_top_Å": [0.13, 0.14], "mean_distance_to_the_nearest_like_added_atom_Å": {"F": 3.82}, "the_surface's_atoms": [{"atoms": "6 Ge, bonded to 1 F of the added atoms", "rise_Å": -0.05, "Bader_charge_e": [0.31, 0.7], "change_of_Löwdin_charge_e": 0.51, "back_bonds_an_atom": {"before": 3.0, "kept": 3.0}, "kept_back_bonds": {"to": "Ge", "length_Å": [2.463, 2.468], "ICOHP_eV": [-5.08, -5.14], "ICOBI": [0.9, 0.843]}}], "broken_back_bonds_in_the_cell": 0}, "levels_eV": {"about": "The edges are the highest filled and lowest empty levels on the mesh, from the vacuum over the top face. The whole slab's are often states of its untreated back, so the upper half's take only levels with a third or more of their weight above about the starting slab's middle, and can jump by 1 eV or more as a level crosses that share. They are a thin slab's, which may be surface states, and aren't the bulk's ionisation energy or electron affinity.", "edges": {"r²SCAN+rVV10": {"before": {"whole_slab": [-4.92, -3.54], "upper_half": [-4.92, -3.54]}, "after": {"whole_slab": [-6.65, -5.29], "upper_half": [-6.65, -5.29]}}, "HSE06": {"before": {"whole_slab": [-5.09, -3.35], "upper_half": [-5.09, -3.35]}, "after": {"whole_slab": [-6.92, -5.2], "upper_half": [-6.92, -5.2]}}}, "rise_of_the_vacuum_level_over_the_held_atoms'_potential": {"r²SCAN+rVV10": 1.8, "RPBE": 1.69, "rev-vdW-DF2": 1.72, "HSE06": 1.9}}, "other_structures": {"others_that_r²SCAN+rVV10_relaxed_to_within_0.01_to_0.2_eV_a_cell": 1}, "structure": {"about": "Relaxed in r²SCAN+rVV10, in Cartesian Å, and without its 56 deepest atoms.", "cell": [[11.313, 0.0, 0.0], [0.0, 11.313, 0.0], [0.0, 0.0, 30.0]], "added": ["F 8.58 8.39 12.85", "F 2.93 2.73 12.85", "F 5.57 0.09 12.85", "F 11.22 5.75 12.85", "F 0.10 11.22 12.83", "F 5.75 5.56 12.83"], "others": ["H 8.35 2.96 12.75", "H 2.70 8.62 12.75", "Ge 7.99 3.33 11.31", "Ge 2.33 8.99 11.31", "Ge 0.56 10.75 11.22", "Ge 6.22 5.10 11.22", "Ge 9.02 7.95 11.22", "Ge 3.36 2.30 11.22", "Ge 5.14 0.51 11.21", "Ge 10.80 6.17 11.21", "Ge 4.16 9.94 10.01", "Ge 9.82 4.28 10.01", "Ge 7.03 1.50 10.01", "Ge 1.38 7.16 10.01", "Ge 9.96 9.84 10.00", "Ge 4.31 4.18 10.00", "Ge 7.13 7.01 9.99", "Ge 1.47 1.35 9.99"]}, "beyond_DFT": {"method": "The RPA is exact exchange and the random-phase approximation's correlation on PBEsol's orbitals, in our DFT code, as single points without spin on the r²SCAN+rVV10 structures, and rSE adds renormalised single excitations. The slabs have one shifted k-point, or 2×2 where that needed a large correction, and 10 Å or more of vacuum, and the response a cutoff of 200 eV, with our DFT code's own corrections for the mesh and that cutoff. A 2×2 mesh moved three such energies by at most 2%, and six with large corrections by 1 to 22% (about 0.02 eV at most). 400 eV moved three on Si(100) by about 1%. These values haven't been checked against measurements.", "k_mesh": "1×1", "reaction": "H(surface) + HF(g) → F(surface) + H₂(g)", "mean_from_the_starting_surface_eV": {"RPA": -0.26, "RPA+rSE": -0.52}}, "run_times": ["r²SCAN+rVV10 relaxation of the starting surface in our DFT code, with other functionals' single points (80 atoms): 1,788 s on 16 vCPUs (Intel Xeon).", "r²SCAN+rVV10 relaxations of a gas in our DFT code, with other functionals' single points, 7 runs (2 to 5 atoms): 29 to 1,851 s each on 8 vCPUs (AMD EPYC).", "relaxations with the treatment undone, on the learned potential PET-MAD-S (1.6): 65 s on 16 vCPUs (Intel Xeon).", "r²SCAN+rVV10 relaxations of the surfaces that products leave behind, in our DFT code, with other functionals' single points (78 atoms): 8,204 s on 16 vCPUs (Intel Xeon).", "HSE06 single points in our DFT code, from r²SCAN+rVV10's states, 2 runs (80 atoms): 100 to 174 s each on one H100.", "a look for atoms to remove, on the learned potential PET-MAD-S (1.6): 40 s on 16 vCPUs (Intel Xeon).", "basin hopping on the learned potentials PET-MAD-XS and PET-MAD-S (1.6), 2 runs (80 atoms): 750 to 901 s each on 16 vCPUs (Intel Xeon).", "r²SCAN+rVV10 relaxations of a coverage's candidates in our DFT code, with other functionals' single points (80 atoms): 3,356 s on 16 vCPUs (AMD EPYC).", "relaxations with a learned potential, and not DFT, 3 runs (80 atoms): 1 s each on one shared H100.", "r²SCAN+rVV10 relaxations of the surfaces that products leave behind, in our DFT code, with other functionals' single points (75 atoms): 13,523 s on 32 vCPUs (Intel Xeon).", "a look for atoms to remove, on the learned potential PET-MAD-S (1.6): 32 s on 32 vCPUs (AMD EPYC 9755).", "the RPA on PBEsol's orbitals, in our DFT code, 3 runs (2 to 80 atoms): 11 to 56 s each on one H100.", "the RPA on PBEsol's orbitals, in our DFT code (2 atoms): 10 s on one H200."]}